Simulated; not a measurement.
{"formula": "Y2FeCoGe2C", "space_group": "Cm", "property": "altermagnetism and spin splitting", "method": {"name": "r²SCAN", "program": "dft", "known_error": "Its classing of a given order agreed with a second analysis for all 137 antiferromagnets in our tests, so it is as sure as the calculated order and structure."}, "notes": ["In the calculated order, spins are opposed in half of the Co–Fe pairs at 2.94 Å and in all at 3.55 Å. The real crystal's pattern can be another.", "The remaining notes are on the crystal's structure and ground state.", "r²SCAN puts the magnetic metals Cr, Fe and Co too low in energy beside many of their compounds, so one that has been made can seem unstable, most of all where that element is among its competing phases.", "r²SCAN can give a metal moments that are too large, or that the real one lacks, and can choose the wrong order."], "caution": "The crystal's structure or ground state is in some doubt; see the notes after the results.", "structure": {"cell": {"a": 10.774, "b": 3.948, "c": 6.852, "beta": 128.63}, "sites": [["Y", "2a", 0, 0, 0], ["Y", "2a", 0.1152, 0, 0.5818], ["Fe", "2a", 0.3631, 0, 0.2042], ["Co", "2a", 0.7505, 0, 0.38], ["Ge", "2a", 0.3945, 0, 0.584], ["Ge", "2a", 0.7186, 0, 0.9972], ["C", "2a", 0.5565, 0, 0.2912]], "relaxed_in": "r²SCAN", "starting_structure": "a calculated one from the Open Quantum Materials Database"}, "values": {"is_altermagnet": false, "largest_spin_moment_within_a_sphere_μB": 1.62}, "ground_state": {"method": "r²SCAN", "program": "dft", "energy_above_hull_meV_per_atom": 16, "magnetic_order": "antiferromagnetic"}, "notes_on_the_results": {"notes": ["It isn't an altermagnet, since a translation takes one spin's atoms to the other's, which makes the two spins' bands the same at every k-point. None of the orders that were searched is one.", "The remaining notes are on the crystal's structure and ground state.", "In its magnetic order, a distortion strains the crystal by up to 0.2% and shifts atoms by up to 0.02 Å, which is averaged out in the structure that is given."]}}